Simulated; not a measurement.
{"formula": "Y4Si2O7S3", "space_group": "I4_1/amd", "property": "Bader charges", "method": {"name": "r²SCAN, with Bader's analysis of the density", "program": "our DFT code", "known_error": "In our tests on over 100 crystals, our DFT code's and VASP's mean charges of an element differed by 0.01 e in the median, and by about 0.3 e at most, in perchlorates, where our DFT code's match a calculation with all the electrons."}, "notes": ["Sites are numbered by element in the order of the structure's list, and are given only where an element's atoms differ by 0.05 e or more.", "A Bader charge is not an oxidation state: in a salt it's usually smaller, and in an alloy it also counts how the atoms share the space.", "Our own script averages the atoms' charges, and gives any maximum of the density on a bond between two like atoms of a non-metal or metalloid to those atoms.", "The remaining notes are on the crystal's structure and ground state.", "The gap in r²SCAN is typically 20 to 30% too narrow, by our tests."], "structure": {"origin_choice": 2, "cell": {"a": 11.674, "c": 13.638}, "sites": [["Y", "16g", 0.1718, 0.4218, 0.875], ["Y", "16h", 0, 0.0136, 0.3409], ["Si", "16h", 0, 0.1249, 0.0961], ["O", "8e", 0, 0.25, 0.1482], ["O", "16h", 0, 0.0178, 0.1738], ["O", "32i", 0.1224, 0.1089, 0.0415], ["S", "4a", 0, 0.75, 0.125], ["S", "4b", 0, 0.25, 0.375], ["S", "16f", 0.3535, 0, 0]], "relaxed_in": "r²SCAN", "starting_structure": "a measured one from the Crystallography Open Database"}, "values": {"mean_charges_e": {"Y": 2.2, "Si": 3.31, "O": -1.62, "S": -1.36}, "charges_of_unlike_sites_e": {"O1": -1.71, "O2": -1.6, "O3": -1.61}, "mean_basin_volumes_Å3": {"Y": 13.1, "Si": 2.8, "O": 13.4, "S": 27.0}}, "ground_state": {"method": "r²SCAN", "program": "our DFT code", "energy_above_hull_meV_per_atom": 0, "magnetic_order": "none"}, "run_times": {"this_property": ["Our DFT code, r²SCAN single point with Bader charges (64 atoms, 75 k-points): 38 s on 16 vCPUs (AMD EPYC)."]}}